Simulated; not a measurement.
{"material": "amorphous Hf₅₀Lu₃₉Si₁₁ oxynitride with 13% N", "nominal_atomic_percent": {"Hf": 18.55, "Lu": 14.47, "N": 8.18, "O": 54.72, "Si": 4.08}, "how_its_cells_were_made": "The learned potential PET-MAD-S 1.6 cooled 6 melts of about 97 atoms (starting temperature 4300 to 4500 K) at 95 to 99 K/ps, with its pressure corrected to DFT's, to 45% of their starting temperature, and then to 300 K in a few ps. VASP, in r²SCAN+rVV10 without spin, then relaxed each glass's atoms and volume at 0 K. Springs kept the hot anions from pairing. So fast a quench leaves more disorder than a real glass has, and the composition may really crystallise or unmix.", "cell": "Number 5 of 6. One cell's values scatter about the glass's.", "atoms_in_the_cell": {"Hf": 18, "Lu": 14, "N": 8, "O": 53, "Si": 4}, "structure": {"method": "A learned potential's quench, last relaxed in r²SCAN+rVV10 by our DFT code.", "cubic_cell_side_angstrom": 10.758, "positions_angstrom": {"Hf": [[1.12, 9.01, 0.27], [6.31, 5.53, 2.17], [5.05, 8.55, 8.92], [7.36, 8.83, 1.66], [6.52, 1.22, 2.3], [2.87, 3.41, 8.3], [3.94, 10.45, 0.45], [4.61, 9.16, 3.47], [10.0, 9.32, 3.87], [2.53, 8.48, 5.95], [8.93, 8.66, 9.47], [10.07, 0.88, 8.14], [3.05, 3.5, 4.69], [9.81, 6.75, 1.6], [4.22, 3.3, 1.34], [5.27, 1.73, 9.33], [7.42, 9.6, 6.48], [1.19, 1.57, 10.45]], "Lu": [[1.79, 0.9, 3.15], [5.84, 5.0, 9.25], [8.47, 3.54, 10.56], [4.65, 0.63, 5.78], [0.44, 5.49, 9.78], [5.55, 6.9, 5.8], [0.78, 4.11, 2.4], [3.44, 6.82, 0.46], [8.42, 6.22, 4.44], [9.56, 1.71, 4.86], [1.82, 7.27, 3.17], [9.49, 0.55, 1.14], [0.65, 5.24, 5.57], [7.16, 2.79, 6.96]], "N": [[6.86, 2.89, 9.06], [1.69, 6.74, 6.8], [0.12, 10.41, 10.0], [0.16, 8.67, 2.04], [6.34, 5.27, 4.41], [2.82, 2.84, 2.71], [4.07, 7.72, 7.37], [5.83, 3.29, 2.62]], "O": [[8.0, 10.52, 2.61], [3.14, 8.88, 10.16], [5.01, 3.02, 5.26], [6.9, 8.64, 8.32], [6.79, 4.82, 0.33], [2.26, 5.2, 4.03], [7.09, 5.33, 7.47], [10.12, 4.84, 0.74], [3.18, 1.35, 10.16], [4.29, 5.27, 1.57], [8.08, 9.97, 0.06], [10.49, 0.43, 3.32], [1.47, 6.22, 1.26], [5.17, 10.46, 9.56], [7.51, 7.7, 5.68], [8.65, 7.99, 3.11], [8.94, 10.05, 7.93], [2.03, 3.86, 6.49], [2.92, 9.99, 4.17], [2.8, 10.33, 6.9], [9.07, 7.18, 8.11], [9.39, 4.74, 8.8], [6.49, 0.71, 6.86], [0.3, 0.43, 6.2], [0.46, 2.11, 1.44], [5.24, 0.51, 3.73], [4.18, 2.05, 7.65], [5.49, 9.29, 5.46], [5.97, 7.56, 2.61], [8.23, 7.47, 0.43], [8.74, 10.31, 5.18], [2.51, 6.16, 9.33], [4.31, 3.61, 9.92], [5.27, 6.99, 10.07], [10.6, 6.03, 3.51], [8.11, 2.1, 1.37], [0.29, 3.18, 4.29], [9.89, 1.99, 9.81], [0.76, 8.4, 4.83], [2.07, 0.01, 1.2], [2.53, 1.58, 5.35], [10.62, 7.57, 10.28], [3.31, 8.42, 1.95], [9.13, 2.16, 6.94], [3.71, 7.54, 4.57], [5.55, 9.93, 1.63], [5.24, 1.52, 0.74], [7.54, 2.68, 4.62], [1.51, 3.56, 9.81], [8.27, 5.57, 2.42], [9.35, 5.32, 6.19], [1.45, 1.62, 8.03], [4.05, 5.09, 7.63]], "Si": [[1.8, 0.83, 6.62], [6.22, 3.6, 4.24], [3.02, 6.42, 7.78], [8.7, 5.69, 7.66]]}}, "density": {"method": "The volume that VASP's r²SCAN+rVV10 gave after the learned potential's quench.", "known_error": "It was 4% from the measured density (root mean square) in 45 oxide glasses and dense films.", "g_per_cm3": 8.98}, "thermal_conductivity": {"method": "Calculated by the harmonic theory of Allen and Feldman, in r²SCAN+rVV10 without spin, by our plane-wave PAW DFT code. That relaxed the cell's atoms again at its volume, to 0.003 eV/Å, and found its force constants by perturbation theory, at 500 eV and Γ. They were interpolated to 4×4×4 wavevectors, with the long-ranged forces of the Born charges. A mode's diffusivity sums its couplings to the others by the heat flux, and we gave that sum's delta function a Gaussian's standard deviation of 1.1 meV, which is four spacings of the lower half of the modes. The modes have Bose–Einstein statistics, and the structure is frozen at every temperature. Anharmonicity, the long free paths of sound waves, any electrons' heat and a film's interfaces are left out.", "known_error": "It usually reads low, and it failed its check on films. For about 55 bulk oxide glasses at room temperature, it gave a median 0.8 of the measured value, and 0.65 to 1.1 for eight in ten. About a quarter of those were measured as diffusivities, which we multiplied by our own heat capacities. For 19 oxide and nitride films the median was 0.8 too, but that range was 0.5 to 1.6, and it predicted the changes between one laboratory's films no better than assuming none. In–Zn and In–Ga–Zn oxides read 0.45 to 0.75, and no oxide of Hf or Zr could be checked. Other temperatures are nearly unchecked, and the cold values can be much lower still, as Si₃N₄'s was at 100 K.", "at_300_k_w_per_m_k": 0.725, "along_x_y_and_z_at_300_k_w_per_m_k": [0.744, 0.73, 0.7], "by_temperature_w_per_m_k": {"100 K": 0.375, "150 K": 0.504, "200 K": 0.602, "250 K": 0.674, "300 K": 0.725, "400 K": 0.788, "500 K": 0.824, "600 K": 0.845}}, "dielectric_response": {"method": "Perturbation theory in r²SCAN+rVV10 by our DFT code, on a shifted 2×2×2 mesh, with the ions' part from the harmonic modes at Γ. One soft mode can dominate that part in a cell.", "known_error": "These weren't themselves checked against measurements. In 356 oxide cells both constants were a median 2% above those of a method in VASP, whose static constant erred by about 25% against measured oxides. That one was 1.6 to 1.8 times too high for five of nine films with much La or Zr, and only 0.4 to 0.6 of the four highest measured constants, those of Nb₂O₅, SrTa₂O₆, LaLuO₃ and a bismuth borate.", "electronic_dielectric_constant": 4.35, "static_dielectric_constant": 18.4, "mean_born_charges_e": {"Hf": 4.76, "Lu": 3.73, "N": -2.84, "O": -2.42, "Si": 3.3}}, "run_times": ["r²SCAN+rVV10 relaxation, perturbation theory with a field and Allen–Feldman sums in our DFT code (97 atoms): 816 s on 16 vCPUs (AMD EPYC)."]}